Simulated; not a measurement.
{"formula": "Pt", "space_group": "Im-3m", "property": "Bader charges", "method": {"name": "r²SCAN, with Bader's analysis of the density", "program": "our DFT code", "known_error": "In our tests on over 100 crystals, our DFT code's and VASP's mean charges of an element differed by 0.01 e in the median, and by about 0.3 e at most, in perchlorates, where our DFT code's match a calculation with all the electrons."}, "notes": ["A Bader charge is not an oxidation state: in a salt it's usually smaller, and in an alloy it also counts how the atoms share the space.", "Our own script averages the atoms' charges, and gives any maximum of the density on a bond between two like atoms of a non-metal or metalloid to those atoms.", "Electrons between the atoms, as in an electride, count as an atom's unless the density has a maximum there.", "The values leave out spin–orbit coupling."], "caution": "The crystal's structure or ground state is in some doubt; see the notes after the results.", "structure": {"cell": {"a": 3.14}, "sites": [["Pt", "2a", 0, 0, 0]], "relaxed_in": "r²SCAN", "starting_structure": "a calculated one from the Alexandria database"}, "values": {"mean_charges_e": {"Pt": 0.0}, "mean_basin_volumes_Å3": {"Pt": 15.5}}, "ground_state": {"method": "r²SCAN", "program": "our DFT code", "energy_above_hull_meV_per_atom": 95, "magnetic_order": "none"}, "notes_on_the_results": {"notes": ["The remaining notes are on the crystal's structure and ground state.", "Another structure of this formula, a measured one (COD 4334349) in space group Fm-3m, lies 93 meV per atom below the crystal."]}, "run_times": {"this_property": ["Our DFT code, r²SCAN single point with Bader charges (1 atom, 24×24×24 k-mesh): 5 s on 4 vCPUs (Intel Xeon)."]}}